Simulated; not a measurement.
{"formula": "Hf2Pd3", "space_group": "C2/m", "property": "electric field gradients and quadrupole couplings", "method": {"name": "r²SCAN", "program": "our DFT code", "known_error": "In our tests on 74 crystals, 83 quadrupole couplings of various elements lay typically 10% from the measured ones, and within 25% four times in five, though small ones can be far off."}, "notes": ["The gradients are for atoms at rest. Vzz is the tensor's principal value of largest size. A coupling is the size of eQVzz/h, for the isotope's tabulated quadrupole moment Q (Stone, IAEA, INDC(NDS)-0833, 2021). A site's number counts its element's sites in the structure's order.", "Spin–orbit coupling is left out, which can move the gradients at and beside Hf. In our tests it moved some heavy elements' by next to nothing, and Bi's in Bi₂Se₃ by over half."], "caution": "Some of these results are doubtful; see the notes after them.", "values": {"sites": {"Hf": {"Vzz_1e21_V_per_m2": 7.86, "asymmetry": 0.49, "Vzz_axis": "at 70° to its shortest bond (to Pd)", "isotope": "177Hf", "quadrupole_coupling_size_MHz": 640, "highest_NQR_line_MHz": 134}, "Pd1": {"Vzz_1e21_V_per_m2": -8.07, "asymmetry": 0.38, "isotope": "105Pd", "quadrupole_coupling_size_MHz": 129, "highest_NQR_line_MHz": 37.6}, "Pd2": {"Vzz_1e21_V_per_m2": -6.71, "asymmetry": 0.23, "isotope": "105Pd", "quadrupole_coupling_size_MHz": 107, "highest_NQR_line_MHz": 31.8}}}, "structure": {"cell": {"a": 9.15, "b": 3.483, "c": 6.954, "beta": 128.06}, "sites": [["Hf", "4i", 0.2008, 0, 0.7742], ["Pd", "2a", 0, 0, 0], ["Pd", "4i", 0.4124, 0, 0.6119]], "relaxed_in": "r²SCAN", "starting_structure": "a calculated one from the Alexandria database"}, "ground_state": {"method": "r²SCAN", "program": "our DFT code", "energy_above_hull_meV_per_atom": 79, "magnetic_order": "none"}, "notes_on_the_results": {"notes": ["The gradient at Pd1 and Pd2 is what is left of large parts that cancel. In our repeats of gradients over 0.3 × 10²¹ V/m² that passed our other checks, our DFT code's and VASP's sizes differed by over a quarter at 3 of 36 sites of Pd and 12 of 55 of Pt.", "At Pd1 and Pd2, a coarser mesh of k-points may change the gradient by up to a quarter, or by 0.04 × 10²¹ V/m² where it is small.", "The remaining notes are on the crystal's structure and ground state.", "Another structure of this formula, one built by analogy with a form of Ti₂Pd₃, in space group Cmcm, lies 78 meV per atom below the crystal."]}, "run_times": {"this_property": ["Our DFT code, r²SCAN single point with electric field gradients, 2 runs (5 atoms): 20 s (2,187 k-points) and 56 s (4,500 k-points) on 16 vCPUs (Intel Xeon)."]}}